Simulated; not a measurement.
{"formula": "Sr2GeSb2", "space_group": "P2_1/c", "property": "refractive index and optical absorption", "method": {"name": "r²SCAN+rVV10 by independent particles, moved to HSE06's gap, without excitons, local fields, phonons or spin–orbit coupling", "program": "dft", "known_error": "In our tests on 54 crystals with direct gaps over 1.2 eV, it missed the refractive index measured below the gap by 3% on average, while Abbe numbers were about a quarter too high, and absorption near the edge was often only half the measured."}, "notes": ["If p, d or f levels of Sb form a band edge, spin–orbit coupling mixes them, which can brighten a weak or forbidden transition, though not one that parity forbids, and can shrink the spread between polarisations."], "caution": "Some of these results are doubtful; see the notes after them.", "values": {"refractive_index_at_long_wavelengths": 3.6, "electronic_permittivity": 13.0, "refractive_index_at_589_nm": 3.58, "refractive_index_at_589_nm_by_polarisation": {"nearly perpendicular to the ab plane": 3.45, "at 10° from a": 3.69, "along b": 3.64}, "birefringence_at_long_wavelengths": 0.432, "birefringence_at_589_nm": 0.24, "abbe_number": null, "onset_of_direct_absorption_at_1_per_μm_eV": 1.16, "onset_above_band_gap_eV": 0.48, "onset_of_direct_absorption_at_10_per_μm_eV": 1.44, "direct_absorption_at_589_nm_per_μm": 29, "efficiency_of_an_ideal_solar_cell_0.5_μm_thick_by_direct_absorption_percent": 15.2}, "structure": {"cell": {"a": 8.881, "b": 9.68, "c": 7.779, "beta": 105.75}, "sites": [["Sr", "4e", -0.0115, 0.1348, 0.2439], ["Sr", "4e", 0.4838, 0.6622, 0.1116], ["Ge", "4e", 0.3661, 0.0411, 0.9813], ["Sb", "4e", 0.2356, 0.6045, 0.6838], ["Sb", "4e", 0.243, 0.1142, 0.6519]], "relaxed_in": "r²SCAN+rVV10", "starting_structure": "a guess, made by putting other elements into a known structure and scaling its cell"}, "ground_state": {"method": "r²SCAN+rVV10", "program": "dft", "energy_above_hull_meV_per_atom": 36, "magnetic_order": "none"}, "notes_on_the_results": {"notes": ["Every transition is moved up by 0.23 eV, which makes the least direct gap 1.13 eV, as in HSE06. The band gap in HSE06 is 0.68 eV, and without phonons nothing is absorbed between the two.", "The transition across r²SCAN+rVV10's least direct gap, at Γ, is forbidden or nearly so: its Kane energy 2|p|²/m is under 0.01 eV. The first transition at that point whose mean Kane energy is 1 eV or more lies 0.80 eV higher.", "Some polarisation reaches 1 per μm at 1.14 eV, and at 1.28 eV all of them do, a spread of 0.14 eV. The first polarisation lies at 32° from a and the last at 21° from c, 85° apart.", "Up to 8 eV, the mean ε₂, smoothed by 0.1 eV, has peaks of 13 at 1.9 eV and 13 at 2.4 eV.", "Light of 589 nm lies above the direct gap, so the index there is the real part of a complex one, which we haven't tested and which can change fast with the wavelength. The mean index doesn't rise from 656 nm to 486, where it is 4.01 and 3.37, so it has no Abbe number.", "Sunlight (AM1.5G) offers 61.1 mA/cm² above the band gap of 0.68 eV, of which a film 500 nm thick on a mirror, with no reflection at its front, absorbs 42.0 by direct transitions. With only the radiative loss of a perfect absorber with that gap, a film's efficiency would be 15.2%. With so indirect a gap a real film also absorbs with a phonon's help, as silicon does, and could be far more efficient.", "Spin–orbit coupling, which is left out, narrows the least direct gap by 0.08 eV, and may move the onsets by as much.", "The onsets share the error of HSE06's gap. In our tests on 27 semiconductors to which it gave under 1 eV, HSE06 missed the measured gap by 0.2 eV on average.", "The remaining notes are on the crystal's structure and ground state.", "In r²SCAN+rVV10, a gap as narrow as this crystal's is often half the real one, or less."]}, "run_times": {"this_property": ["HSE06 single point with band energies (20 atoms, 24 k-points, bands at 6 k-points): 35 s on 32 vCPUs (AMD EPYC).", "r²SCAN+rVV10 single point with independent-particle optics (20 atoms, 60 k-points, 279 bands, k·p interpolation between the k-points): 71 s on 16 vCPUs (AMD EPYC).", "r²SCAN+rVV10 single point with independent-particle optics (20 atoms, 60 k-points, 1 k-point for the optics, 73 empty bands): 35 s on 16 vCPUs (AMD EPYC).", "Together these used 47 vCPU-minutes."]}}